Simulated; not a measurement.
{"material": "amorphous SiO₂/largely crystalline HfO₂ with an oxide layer of 75% C and 25% Ag", "family": "dipole layers between amorphous silica and largely crystalline hafnia", "design": {"dopant": "C", "codopant": "Ag", "share": 25}, "added_cations_1e14_per_cm2": {"Ag": 1.81, "C": 5.44}, "method": "Learned potentials made this structure. NEP89 quenched the two films, and PET-MAD relaxed them, and then, with every mass set to 25 u, melted the middle of the stack at 5000 K, held it at 3200 K for 4.5 ps, cooled it to 1400 K in 9 ps and then to 100 K, and relaxed it. r²SCAN at 500 eV (PAW, Γ point, dipole correction) then relaxed it for up to 12 steps, towards 0.12 eV/Å. Atoms tagged 0 stayed where the potentials put them, and those tagged 2 moved as one body. The undoped stacks' and crystalline oxides' values were calculated beforehand in the DFT code, with the same PAW files. A threshold shift is the vacuum step of a blank, which is the same stack with a layer of HfO₂, less this stack's. In trials with C alone, no chain of bonds joined the silica to the hafnia in 12 of 16 cells. The shift of such a cell is that of two separate faces with the oxide between them, and not of a bonded gate stack. About half of the carbon was free CO₂.", "check_against_measurements": "This method missed its check: for six elements, differences between mean shifts were 0.32 V off, where 0.25 was allowed and predicting no change gives 0.44. That supports a large change's direction, and not its size. The other quantities are unchecked. No measured shift was compared for Ag. No measured shift was compared for C.", "limits": "There is no silicon channel, gate metal or fixed charge, and the layer was put at the interface by hand. The potentials have no explicit long-range electrostatics. PET-MAD's energies favour large dipoles more than r²SCAN's do, so it probably exaggerates differences between layers. The slab's free faces can set its gap. The melt's height is fixed by an assumed volume for each oxide, which the added thickness mostly repeats.", "note": "This is one small glass. Its step scatters from glass to glass by 0.6 to 1.2 V, depending on the layer, so only the mean of many is a prediction. A state's shares are as the DFT code divides it among the atoms, and another division would give other shares.", "zero_of_the_shifts": "The blank only adds HfO₂ to HfO₂, which should shift nothing, yet its vacuum step lies 0.26 ± 0.05 V from that of the stack with no layer, for an unknown cause. So the zero of these shifts is unsure by about that much, and those from the blank were mostly more negative than the measured ones.", "threshold_shift_of_all_cells_V": {"mean": -0.97, "standard_error": 0.121, "cells": 117, "mean_from_the_stack_with_no_layer": -0.696}, "r2SCAN": {"vacuum_step_hafnia_less_silica_eV": -2.129, "slab_gap_eV": 2.462, "highest_filled_state_shares": {"O": 0.38, "Si": 0.02, "Hf": 0.0, "C": 0.01, "Ag": 0.59}, "lowest_empty_state_shares": {"O": 0.4, "Si": 0.0, "Hf": 0.6, "C": 0.0, "Ag": 0.0}, "threshold_shift_V": 0.454, "largest_force_left_eV_per_angstrom": 0.346, "dopants": {"Ag": {"effective_coordination_number": 2.05, "oxygen_bond_angstrom": 2.143, "share_of_its_oxygens_on_Si": 0.5, "share_of_its_oxygens_on_Hf": 0.0}, "C": {"effective_coordination_number": 2.15, "oxygen_bond_angstrom": 1.181, "share_of_its_oxygens_on_Si": 0.0, "share_of_its_oxygens_on_Hf": 0.31}}, "Si_O_Si_bridges": 47, "oxygens_on_one_Si": 2, "O_O_bonds": 0}, "structure_from_the_learned_potentials": {"cell_angstrom": [10.5, 10.5, 30.0], "elements": "O O O Si O O O Si Si Si O O O O Si O O O O O O O O O O Si Si O O O Si Si O Si O O Si O O O Si Si Si O Si O O Si O O O O O O O O Si O Si O O Si Si O Si O Si Si O Si O O O Hf O O Hf O O Hf O O O Hf O O Hf Hf Hf O O Hf Hf O O O Hf Hf O O O O O O O Hf O Hf Hf Hf O O O O O O O Hf O O Hf O O Hf O Hf O O O Hf Hf O Hf O O O O O O O O Hf Hf O O O C O O C Ag O O C O Ag O C O C O C O O O", "tags": "100111011010110110000010100110101110001000001010011100100010110000110111221221111112122221112211212222122111121212221111221121111111212112222121111111111111111111111", "positions_angstrom": [[4.165, 6.644, 11.469], [8.244, 7.063, 5.186], [1.873, 1.411, 7.005], [3.552, 5.151, 11.678], [2.038, 5.491, 12.446], [1.969, 6.137, 10.179], [1.326, 9.439, 7.274], [8.324, 6.188, 11.06], [9.74, 2.546, 9.654], [7.905, 9.722, 8.481], [6.915, 2.518, 12.262], [9.821, 8.393, 6.464], [8.079, 7.744, 11.464], [1.101, 2.522, 13.441], [4.308, 3.884, 6.394], [1.127, 0.201, 11.896], [5.773, 3.483, 10.134], [9.495, 9.501, 8.811], [7.973, 9.884, 5.27], [5.726, 4.216, 5.671], [7.394, 2.097, 5.538], [3.8, 10.243, 7.499], [9.393, 1.57, 12.676], [7.485, 3.846, 7.587], [7.824, 6.069, 9.494], [7.238, 3.66, 5.974], [0.405, 1.994, 6.754], [0.435, 2.43, 10.738], [7.361, 5.071, 11.794], [1.698, 5.361, 7.741], [4.367, 7.976, 12.453], [2.68, 9.256, 8.122], [3.318, 4.091, 10.439], [1.897, 9.396, 11.313], [8.476, 1.674, 10.236], [7.784, 0.582, 7.6], [1.443, 4.853, 6.21], [3.001, 4.612, 5.7], [4.828, 4.352, 12.443], [8.394, 4.509, 5.196], [8.338, 4.94, 8.445], [3.43, 1.327, 7.395], [1.965, 6.646, 8.68], [0.536, 7.417, 8.737], [7.114, 9.053, 11.316], [4.382, 4.26, 7.998], [9.273, 4.079, 9.461], [0.031, 8.687, 7.867], [7.431, 8.528, 7.443], [2.262, 9.556, 9.703], [6.846, 5.43, 16.966], [4.383, 7.605, 13.988], [0.649, 3.451, 6.118], [0.347, 5.81, 5.407], [6.986, 9.551, 9.768], [4.195, 2.248, 6.307], [9.213, 5.822, 5.722], [9.158, 5.789, 7.349], [6.221, 3.884, 11.675], [9.852, 1.128, 5.874], [3.263, 9.137, 12.103], [0.492, 1.696, 12.231], [8.248, 0.815, 6.047], [3.086, 7.684, 8.061], [8.273, 8.459, 6.027], [10.147, 2.132, 8.15], [1.0, 6.429, 11.462], [4.32, 3.389, 9.375], [3.798, 1.894, 8.867], [8.046, 1.418, 11.801], [0.992, 8.044, 11.653], [5.72, 8.662, 11.929], [9.243, 1.014, 22.538], [5.319, 9.851, 23.239], [7.693, 5.542, 19.706], [4.045, 2.708, 24.437], [5.518, 6.171, 22.926], [7.319, 7.811, 18.688], [9.587, 7.938, 22.102], [3.843, 4.177, 20.336], [10.364, 2.435, 20.691], [10.049, 5.873, 20.836], [2.331, 4.53, 19.041], [2.939, 7.734, 24.183], [10.448, 10.054, 20.549], [1.151, 4.384, 22.744], [5.412, 2.638, 22.896], [7.872, 0.971, 24.075], [0.481, 6.38, 22.726], [5.178, 4.192, 18.754], [4.157, 4.332, 15.533], [8.885, 0.831, 19.934], [2.698, 4.387, 24.046], [3.5, 9.689, 24.632], [9.063, 3.872, 22.308], [7.263, 6.979, 21.871], [0.08, 2.582, 23.003], [3.638, 0.765, 20.353], [6.118, 8.12, 23.728], [6.967, 5.959, 24.424], [3.905, 4.291, 22.401], [6.433, 4.357, 22.519], [7.41, 0.602, 18.531], [8.833, 9.492, 24.037], [1.244, 8.329, 23.274], [1.003, 6.127, 19.337], [7.736, 2.572, 20.09], [6.261, 9.505, 19.203], [9.02, 4.137, 20.304], [8.094, 7.593, 23.598], [4.945, 0.686, 18.826], [9.241, 2.641, 24.556], [5.072, 9.54, 20.904], [1.568, 2.717, 24.609], [1.669, 6.142, 24.487], [1.223, 0.725, 23.068], [2.478, 9.557, 20.604], [8.569, 7.468, 20.271], [10.245, 1.003, 18.493], [4.835, 6.042, 20.605], [10.33, 9.821, 22.475], [3.972, 7.761, 22.525], [2.016, 6.505, 21.06], [6.206, 2.341, 18.802], [6.256, 0.028, 24.814], [6.051, 6.139, 18.733], [2.205, 7.75, 18.809], [2.53, 2.496, 20.567], [7.38, 3.284, 17.343], [3.6, 7.832, 20.421], [1.106, 2.565, 19.094], [10.21, 7.801, 19.072], [8.005, 4.285, 23.922], [8.454, 4.462, 15.777], [6.536, 0.91, 22.51], [3.36, 8.916, 16.339], [2.238, 0.76, 18.745], [6.766, 2.724, 24.405], [9.397, 6.017, 23.934], [3.922, 0.912, 22.561], [4.124, 5.999, 24.445], [1.129, 9.534, 19.022], [2.798, 1.107, 24.207], [5.074, 2.483, 20.674], [9.941, 5.936, 11.421], [9.757, 7.052, 14.959], [4.547, 3.345, 15.977], [9.041, 10.242, 15.698], [10.348, 4.276, 18.798], [10.472, 6.525, 15.691], [9.898, 3.345, 14.547], [1.523, 2.662, 16.668], [7.91, 9.518, 20.481], [9.964, 9.819, 16.222], [4.872, 7.887, 18.812], [2.821, 6.316, 14.594], [4.897, 2.338, 16.441], [7.589, 4.384, 16.673], [5.612, 9.429, 16.556], [4.485, 9.157, 16.412], [7.597, 10.396, 12.078], [1.902, 1.753, 16.026], [0.746, 6.036, 16.422], [0.412, 9.367, 16.747], [2.31, 0.853, 15.45]]}, "structure_after_r2SCAN": {"cell_angstrom": [10.5, 10.5, 30.0], "elements": "O O O Si O O O Si Si Si O O O O Si O O O O O O O O O O Si Si O O O Si Si O Si O O Si O O O Si Si Si O Si O O Si O O O O O O O O Si O Si O O Si Si O Si O Si Si O Si O O O Hf O O Hf O O Hf O O O Hf O O Hf Hf Hf O O Hf Hf O O O Hf Hf O O O O O O O Hf O Hf Hf Hf O O O O O O O Hf O O Hf O O Hf O Hf O O O Hf Hf O Hf O O O O O O O O Hf Hf O O O C O O C Ag O O C O Ag O C O C O C O O O", "tags": "100111011010110110000010100110101110001000001010011100100010110000110111221221111112122221112211212222122111121212221111221121111111212112222121111111111111111111111", "positions_angstrom": [[4.257, 6.58, 11.469], [8.244, 7.063, 5.186], [1.873, 1.411, 7.005], [3.615, 5.1, 11.706], [2.112, 5.454, 12.449], [2.009, 6.128, 10.17], [1.326, 9.439, 7.274], [8.374, 6.158, 11.064], [9.76, 2.545, 9.639], [7.905, 9.722, 8.481], [7.001, 2.487, 12.261], [9.821, 8.393, 6.464], [8.146, 7.718, 11.479], [1.44, 2.402, 13.212], [4.308, 3.884, 6.394], [1.153, 0.099, 11.837], [5.81, 3.45, 10.126], [9.495, 9.501, 8.811], [7.973, 9.884, 5.27], [5.726, 4.216, 5.671], [7.394, 2.097, 5.538], [3.8, 10.243, 7.499], [9.54, 1.591, 12.629], [7.485, 3.846, 7.587], [7.842, 6.066, 9.506], [7.238, 3.66, 5.974], [0.405, 1.994, 6.754], [0.516, 2.388, 10.644], [7.404, 5.04, 11.788], [1.698, 5.361, 7.741], [4.459, 7.917, 12.426], [2.68, 9.256, 8.122], [3.361, 4.072, 10.451], [1.95, 9.304, 11.303], [8.528, 1.655, 10.243], [7.784, 0.582, 7.6], [1.443, 4.853, 6.21], [3.001, 4.612, 5.7], [4.889, 4.282, 12.45], [8.394, 4.509, 5.196], [8.338, 4.94, 8.445], [3.43, 1.327, 7.395], [1.965, 6.646, 8.68], [0.536, 7.417, 8.737], [7.199, 9.04, 11.334], [4.382, 4.26, 7.998], [9.273, 4.075, 9.467], [0.031, 8.687, 7.867], [7.431, 8.528, 7.443], [2.298, 9.517, 9.71], [7.193, 5.247, 16.232], [4.532, 7.542, 13.963], [0.649, 3.451, 6.118], [0.347, 5.81, 5.407], [7.029, 9.55, 9.797], [4.195, 2.248, 6.307], [9.213, 5.822, 5.722], [9.158, 5.789, 7.349], [6.281, 3.838, 11.664], [9.852, 1.128, 5.874], [3.315, 9.042, 12.101], [0.618, 1.625, 12.101], [8.248, 0.815, 6.047], [3.086, 7.684, 8.061], [8.273, 8.459, 6.027], [10.147, 2.132, 8.15], [1.06, 6.361, 11.471], [4.348, 3.376, 9.371], [3.798, 1.894, 8.867], [8.153, 1.401, 11.817], [1.038, 7.974, 11.683], [5.791, 8.655, 11.928], [9.867, 0.791, 21.8], [5.944, 9.627, 22.501], [8.331, 5.335, 18.925], [4.67, 2.485, 23.699], [6.143, 5.948, 22.188], [7.929, 7.602, 17.976], [10.213, 7.719, 21.37], [4.445, 3.954, 19.615], [10.985, 2.227, 19.96], [10.664, 5.655, 20.11], [2.958, 4.328, 18.3], [3.563, 7.51, 23.445], [11.092, 9.862, 19.81], [1.775, 4.161, 22.006], [6.037, 2.415, 22.158], [8.497, 0.748, 23.337], [1.106, 6.157, 21.988], [5.801, 3.983, 18.103], [4.41, 4.53, 15.384], [9.514, 0.639, 19.206], [3.323, 4.164, 23.308], [4.124, 9.465, 23.894], [9.682, 3.644, 21.576], [7.893, 6.744, 21.135], [0.705, 2.359, 22.265], [4.255, 0.55, 19.614], [6.743, 7.896, 22.99], [7.592, 5.735, 23.686], [4.53, 4.068, 21.663], [7.058, 4.133, 21.782], [8.026, 0.398, 17.816], [9.457, 9.269, 23.299], [1.869, 8.105, 22.536], [1.616, 5.896, 18.609], [8.353, 2.388, 19.309], [6.901, 9.304, 18.487], [9.64, 3.931, 19.575], [8.718, 7.37, 22.86], [5.552, 0.474, 18.078], [9.866, 2.418, 23.818], [5.699, 9.333, 20.184], [2.192, 2.494, 23.871], [2.294, 5.919, 23.75], [1.847, 0.502, 22.33], [3.111, 9.317, 19.867], [9.192, 7.252, 19.539], [10.825, 0.862, 17.748], [5.454, 5.834, 19.899], [10.955, 9.598, 21.737], [4.597, 7.538, 21.787], [2.638, 6.273, 20.334], [6.806, 2.134, 18.055], [6.881, -0.195, 24.076], [6.627, 5.953, 18.048], [2.828, 7.489, 18.06], [3.151, 2.287, 19.825], [7.882, 3.124, 16.541], [4.219, 7.606, 19.697], [1.72, 2.348, 18.348], [10.838, 7.609, 18.375], [8.629, 4.061, 23.184], [9.072, 4.586, 15.335], [7.16, 0.686, 21.772], [3.928, 9.206, 16.064], [2.832, 0.542, 18.056], [7.391, 2.5, 23.667], [10.022, 5.794, 23.196], [4.547, 0.688, 21.823], [4.748, 5.776, 23.708], [1.775, 9.286, 18.291], [3.423, 0.884, 23.469], [5.69, 2.244, 19.951], [9.99, 5.886, 11.433], [9.671, 7.3, 14.905], [4.841, 3.487, 15.616], [9.834, 10.479, 15.038], [10.967, 4.059, 18.07], [10.483, 6.686, 15.433], [10.485, 3.457, 14.296], [2.187, 2.422, 15.948], [8.549, 9.307, 19.757], [10.681, 9.924, 15.563], [5.479, 7.693, 18.102], [2.86, 6.691, 14.826], [5.239, 2.412, 15.841], [8.073, 4.298, 16.021], [6.239, 9.186, 15.882], [5.071, 9.163, 15.917], [7.722, 10.369, 12.105], [2.535, 1.574, 15.199], [0.876, 6.123, 15.955], [1.06, 9.298, 16.043], [2.965, 0.692, 14.605]]}, "run_times": ["melt and quench of 2 cells with the learned potential PET-MAD, 64 runs (165 atoms): 2,186 to 5,695 s each on 4 vCPUs (AMD EPYC, Intel Xeon).", "r²SCAN relaxation, 126 runs (165 atoms): 220 to 1,682 s each on 16 vCPUs (AMD EPYC, Intel Xeon).", "HSE06 single point, 4 runs (165 atoms): 579 to 944 s each on 16 vCPUs (AMD EPYC, Intel Xeon)."]}